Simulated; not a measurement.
{"formula": "C5H6N2OS", "space_group": "P2_1/c", "property": "effective masses", "method": {"name": "r²SCAN+rVV10 without spin–orbit coupling or phonons, as the bare bands' conductivity masses, averaged over each edge's carriers at 300 K", "program": "The DFT code and BoltzTraP2 26.3.1", "known_error": "We have no test on crystals of molecules or on bands as narrow as its electrons', whose masses depend strongly on the functional, and whose real carriers often hop as small polarons."}, "notes": ["A carrier's mass is the harmonic mean over directions.", "The distance to the next band is the least at one k-point, among the states within 0.1 eV of the edge.", "Coordinates of k are in the reciprocal axes of the conventional cell.", "The remaining notes are on the crystal's structure and ground state.", "In a crystal of molecules, the gap in r²SCAN+rVV10 was typically 35 to 45% narrower than by G₀W₀ in our tests."], "caution": "The crystal's structure or ground state is in some doubt; see the notes after the results.", "values": {"electron_mass_mₑ": 3.5, "electron_masses_by_direction_mₑ": {"at 7° from c": 1.9, "along b": 4.5, "at 7° from the normal to the bc plane": 10}, "electron_density_of_states_mass_mₑ": 5.9, "effective_density_of_conduction_states_at_300_K_per_cm3": 3.6e+20, "conduction_bottom_at": "near k = (0.21, 0, 0.08)", "distance_to_the_next_conduction_band_eV": 0.0, "hole_mass_mₑ": 2.9, "hole_masses_by_direction_mₑ": {"at 3° from c": 2.0, "along b": 2.4, "at 3° from the normal to the bc plane": 10}, "hole_density_of_states_mass_mₑ": 3.5, "effective_density_of_valence_states_at_300_K_per_cm3": 1.6e+20, "valence_top_at": "zone-boundary point k = (0.5, 0, 0)", "distance_to_the_next_valence_band_eV": 0.0}, "structure": {"cell": {"a": 4.134, "b": 14.319, "c": 10.026, "beta": 89.93}, "sites": [["C", "4e", 0.0672, 0.2013, 0.1503], ["C", "4e", 0.1191, 0.1329, 0.6294], ["C", "4e", 0.1358, 0.6934, 0.4554], ["C", "4e", 0.2275, 0.7217, 0.0223], ["C", "4e", 0.267, 0.6029, 0.5045], ["H", "4e", 0.1458, 0.1419, 0.209], ["H", "4e", 0.1499, 0.5798, 0.0242], ["H", "4e", 0.1651, 0.5846, 0.602], ["H", "4e", 0.2151, 0.5469, 0.4343], ["H", "4e", 0.3475, 0.2156, 0.7696], ["H", "4e", 0.5284, 0.6071, 0.5189], ["O", "4e", 0.4193, 0.7164, 0.1166], ["N", "4e", 0.089, 0.6403, 0.9743], ["N", "4e", 0.1891, 0.2149, 0.6907], ["S", "4e", 0.2786, 0.0313, 0.6788]], "relaxed_in": "r²SCAN+rVV10", "starting_structure": "a measured one from the Crystallography Open Database"}, "ground_state": {"method": "r²SCAN+rVV10", "program": "dft", "energy_above_hull_meV_per_atom": 137, "magnetic_order": "none"}, "notes_on_the_results": {"notes": ["The remaining notes are on the crystal's structure and ground state.", "Its volume ends 6% smaller than in the measured structure from which it began. The calculation leaves out thermal and zero-point expansion.", "Another structure of this formula, a measured one (COD 1511815) in space group P2_1/c too, made of separate C₅H₆ON₂S molecules whose atoms are bonded differently, lies 11 meV per atom below the crystal."]}, "run_times": {"this_property": ["r²SCAN+rVV10 single point with band energies, 7 runs (60 atoms, 20 k-points): from 9 s (bands at 2 k-points) to 80 s (bands at 258 k-points) on 16 vCPUs, summing to 4.8 min.", "BoltzTraP2, band interpolation and Boltzmann transport (60 atoms, 12 bands, 532 irreducible k-points): 14 s on 4 vCPUs (AMD EPYC).", "Together these used 78 vCPU-minutes."]}}